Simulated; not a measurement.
{"formula": "Ca3SiO", "space_group": "Imma", "property": "orbital make-up of the electronic states", "method": {"name": "r²SCAN, with Löwdin's projections of the states", "program": "our DFT code", "known_error": "In our tests on 61 crystals, our DFT code and VASP agreed within 0.05 eV on a centre and 1 point on a share nine times in ten, but another choice of orbitals often changes a share by 10 to 60% of itself, and typically moves a centre by 0.1 eV, or by 0.3 for an early metal's d and 0.7 for a metal's p."}, "notes": ["Our DFT code projects the states on free atoms' orbitals, made orthogonal by Löwdin's method, and our own script averages over energy, so counts and shares are approximate.", "A shell's centre is the mean energy of the middle 80% of its filled states, over all its element's atoms, and its marks are the means around their 10% and 90% points. Its count includes its share of the bonds, so a formally empty shell has one too.", "What a shell has below the lowest energy that is counted, as in the 2s bands of N, O and F, is left out, so its count can be short.", "Energies are from the valence-band top, and states are counted down to −12 eV. A shell may have gaps between its marks, so its centre is a mean and needn't be a level. Weight in a distant band can pull a mark far out, and the centre too.", "The shares of the highest filled and the lowest empty state are means over any states that are degenerate with them. Those within 0.3 eV can differ, since a flatter band nearby can outweigh that state.", "The rest of the states lies in shells that aren't named, such as most elements' outer s, or in no orbital, as between the atoms. Most metals' empty p shells aren't projected on, so their neighbours' counts and shares take in part of that weight.", "The empty d shell of Ca is projected on for the shares, and not for the counts.", "The d shell of Ca is wide enough to take in part of the neighbours' states, so its weight in the filled states can be too high.", "The remaining notes are on the crystal's structure and ground state.", "A measured crystal that otherwise matches it is reported with a distortion to a lower symmetry, which the calculated one lacks."], "caution": "The crystal's structure or ground state is in some doubt; see the notes after the results.", "structure": {"cell": {"a": 6.637, "b": 9.388, "c": 6.66}, "sites": [["Ca", "4e", 0, 0.25, 0.0368], ["Ca", "8g", 0.25, 0.5185, 0.25], ["Si", "4e", 0, 0.25, 0.5011], ["O", "4a", 0, 0, 0]], "relaxed_in": "r²SCAN", "starting_structure": "a calculated one from the Materials Project"}, "values": {"filled_shells": {"Si 3p": {"electrons_per_atom": 4.4, "centre_eV": -1.48, "lower_mark_eV": -2.3, "upper_mark_eV": -0.8}, "O 2p": {"electrons_per_atom": 5.4, "centre_eV": -4.98, "lower_mark_eV": -5.5, "upper_mark_eV": -4.5}}, "shares_within_0.3_eV_of_the_valence_band_top_percent": {"Si 3p": 75, "Ca 3d": 18, "O 2p": 1, "the rest": 5}, "shares_within_0.3_eV_of_the_conduction_band_bottom_percent": {"Ca 3d": 80, "Si 3p": 8, "the rest": 12}, "shares_of_the_highest_filled_state_percent": {"Si 3p": 90, "Ca 3d": 3, "O 2p": 2, "the rest": 4}, "shares_of_the_lowest_empty_state_percent": {"Ca 3d": 87, "the rest": 13}}, "ground_state": {"method": "r²SCAN", "program": "our DFT code", "energy_above_hull_meV_per_atom": 0, "magnetic_order": "none"}, "notes_on_the_results": {"notes": ["The remaining notes are on the crystal's structure and ground state.", "In r²SCAN, a gap as narrow as this crystal's is often half the real one, or less."]}, "run_times": {"this_property": ["Our DFT code, r²SCAN single point with density of states, 2 runs (10 atoms, 6×6×6 k-mesh, 10×10×10 k-mesh for the density of states): 8 to 20 s each on 16 vCPUs.", "Of these, the runs added for the analysis of the shells used 2.1 vCPU-minutes.", "Of these, the runs added for the analysis of the band edges used 5.3 vCPU-minutes."]}}